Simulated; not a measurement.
{"formula": "LuF3", "space_group": "P-3m1", "property": "relaxed structure and formation energy", "method": {"name": "r²SCAN", "program": "dft", "known_error": "On oxides and halides in our tests, it missed measured formation enthalpies by 0.07 eV per atom and volumes by 1% on average. Its competing phases and elements may have used any of our builds. Put on one zero, their energies agreed within 0.13 meV per atom in nine of ten, but about one magnetic run in fifty ended in another state."}, "notes": ["A learned potential took the relaxation's first steps, and DFT finished it. No distortion of lower symmetry was looked for, except any that an order of spins or orbitals brings, so the crystal may be unstable against one.", "The hull is built from a list of measured and predicted phases of these elements, in the same method. Most of those were relaxed by a learned potential and then loosely by DFT, which in a few left the potential's cell as it was.", "A label such as F1 counts that element's sites, in the structure's order.", "The formation energy is relative to hcp Lu (ferromagnetic in r²SCAN, unlike the real metal; the moments lower that metal by about 25 meV per Lu atom) and F₂ molecules.", "r²SCAN puts Lu's filled 4f levels above fluorine's 2p band, so a fluoride's gap can be too narrow in r²SCAN. In our tests two Lu fluorides' gaps lay 1.2 to 1.3 eV under those with Y in place of Lu, against 0.2 to 0.3 in HSE06.", "The gap of a halide in r²SCAN is typically 25 to 35% too narrow, by our tests."], "values": {"formation_energy_eV_per_atom": -4.327, "energy_above_hull_meV_per_atom": 65, "cohesive_energy_eV_per_atom": 6.07, "band_gap_eV": 7.26, "gap_is_direct": false, "least_direct_gap_eV": 7.43, "density_g_per_cm3": 6.97, "volume_Å3_per_atom": 13.81, "magnetic_order": "none", "dimensions_of_bonding": 3, "is_polar": false, "nearest_neighbours_Å": {"Lu–F": 2.13}, "neighbours": {"Lu": "8 F (2 at 2.13 and 6 at 2.28 Å)", "F1": "2 Lu at 2.13 Å (180° apart)", "F2": "3 Lu at 2.28 Å"}, "shortest_distances_of_other_pairs_Å": {"Lu–Lu": 3.87}, "lowest_mixture_of_other_formulas": [{"formula": "Lu4F15", "space_group": "R-3c", "share_of_atoms": 0.95, "formation_energy_eV_per_atom": -3.565, "structure_is_by_analogy": true}, {"formula": "Lu", "share_of_atoms": 0.05}], "energy_above_that_mixture_meV_per_atom": -940}, "measured": ["Measured on LuF3 (Pnma): density 8.3 g/cm³.", "Measured on LuF3 (Pnma): formation enthalpy -1701 kJ/mol, or -4.407 eV/atom (298 K).", "Measured on LuF3 (orthorhombic, Pnma): formation enthalpy -1680 kJ/mol (298 K).", "Measured on LuF3 (Pnma): formation enthalpy -1680 kJ/mol."], "structure": {"cell": {"a": 3.866, "c": 4.268}, "sites": [["Lu", "1a", 0, 0, 0], ["F", "1b", 0, 0, 0.5], ["F", "2d", "1/3", "2/3", 0.1095]], "relaxed_in": "r²SCAN", "before_relaxation": {"source": "a calculated one from the Materials Project", "space_group": "P-3m1", "cell": {"a": 3.816, "c": 4.207}, "sites": [["Lu", "1a", 0, 0, 0], ["F", "1b", 0, 0, 0.5], ["F", "2d", "1/3", "2/3", 0.11]]}}, "notes_on_the_results": {"notes": ["Through its 8 F, Lu shares edges with 6 Lu, and corners with 2 Lu.", "The crystal lies 65 meV per atom above another structure of this formula, one built by analogy with a form of ErF₃, in space group Pnma. That structure has a formation energy of −4.392 eV per atom and 11.6 Å³ per atom, and is listed with 16 atoms in its primitive cell. On its own mesh of k-points, that structure's gap is 8.3 eV in r²SCAN.", "No moments survive from a start with parallel spins.", "The band gap is indirect, from K to Γ. The least direct gap lies at Γ."]}, "run_times": {"relaxation_and_ground_state": ["The learned potential PET-MAD, first guess at the structure, which DFT may not use (4 atoms): 9 s on 4 vCPUs (AMD EPYC).", "r²SCAN single point, 2 runs (4 atoms): 6 s (180 k-points, spin-polarised) and 8 s (900 k-points) on 4 vCPUs (Intel Xeon).", "r²SCAN relaxation (4 atoms, 180 k-points, 5 steps): 6 s on 4 vCPUs (Intel Xeon).", "r²SCAN single point with band energies, 2 runs (4 atoms, 180 k-points): 7 s (bands at 8 k-points) and 8 s (bands at 121 k-points) on 4 vCPUs (Intel Xeon).", "Together these used 2.9 vCPU-minutes."]}}